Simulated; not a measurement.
{"formula": "K14Ba2O9", "space_group": "P-3", "property": "Bader charges", "method": {"name": "r²SCAN, with Bader's analysis of the density", "program": "our DFT code", "known_error": "In our tests on over 100 crystals, our DFT code's and VASP's mean charges of an element differed by 0.01 e in the median, and by about 0.3 e at most, in perchlorates, where our DFT code's match a calculation with all the electrons."}, "notes": ["A Bader charge is not an oxidation state: in a salt it's usually smaller, and in an alloy it also counts how the atoms share the space.", "Our own script averages the atoms' charges, and gives any maximum of the density on a bond between two like atoms of a non-metal or metalloid to those atoms.", "The remaining notes are on the crystal's structure and ground state.", "The gap in r²SCAN is typically 20 to 30% too narrow, by our tests."], "values": {"mean_charges_e": {"K": 0.78, "Ba": 1.36, "O": -1.51}, "mean_basin_volumes_Å3": {"K": 21.9, "Ba": 28.8, "O": 22.8}}, "structure": {"cell": {"a": 7.824, "c": 10.909}, "sites": [["K", "2c", 0, 0, 0.2567], ["K", "6g", 0.0511, 0.3591, 0.0918], ["K", "6g", 0.0676, 0.6937, 0.412], ["Ba", "2d", "1/3", "2/3", 0.7418], ["O", "1a", 0, 0, 0], ["O", "2d", "1/3", "2/3", 0.9739], ["O", "6g", 0.048, 0.7012, 0.6598]], "relaxed_in": "r²SCAN", "starting_structure": "a calculated one from the Alexandria database"}, "ground_state": {"method": "r²SCAN", "program": "our DFT code", "energy_above_hull_meV_per_atom": 12, "magnetic_order": "none"}, "run_times": {"this_property": ["Our DFT code, r²SCAN single point with Bader charges (25 atoms, 81 k-points): 13 s on 16 vCPUs (Intel Xeon)."]}}